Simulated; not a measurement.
{"formula": "PtIn2Bi2Se2", "space_group": "C2/m", "property": "band gap", "method": {"name": "HSE06, without phonons or spin–orbit coupling, but for the values that name the coupling", "program": "dft", "known_error": "In our tests HSE06 closed several narrow gaps, of up to 0.3 eV, and an optical one of 0.75 eV. A zero can also be false where the real crystal has a lower symmetry."}, "notes": ["The calculation keeps the crystal's symmetry, so it could miss a gap that needs orbitals or charges to order, or atoms to pair."], "values": {"band_gap_eV": 0.0, "band_gap_with_spin_orbit_eV": 0.0}, "structure": {"cell": {"a": 15.727, "b": 3.94, "c": 6.306, "beta": 108.33}, "sites": [["Pt", "2a", 0, 0, 0], ["In", "4i", 0.1633, 0, 0.2849], ["Bi", "4i", 0.4476, 0, 0.2427], ["Se", "4i", 0.2223, 0, 0.735]], "relaxed_in": "r²SCAN+rVV10", "starting_structure": "a calculated one from the Alexandria database"}, "ground_state": {"method": "r²SCAN+rVV10", "program": "dft", "energy_above_hull_meV_per_atom": 60, "band_gap_eV": 0.0, "band_gap_with_spin_orbit_eV": 0.0, "magnetic_order": "none"}, "notes_on_the_results": {"notes": ["When HSE06 is made self-consistent with spin–orbit coupling, there is still no gap.", "The remaining notes are on the crystal's structure and ground state.", "Spin–orbit coupling takes the ground state's density of states at the Fermi level from 0.34 to 0.42 per eV per atom."]}, "run_times": {"this_property": ["HSE06 single point with band energies (7 atoms, 135 k-points, bands at 9 k-points): 33 s on 16 vCPUs (AMD EPYC).", "HSE06 single point (7 atoms, 135 k-points): 24 s on 16 vCPUs (AMD EPYC).", "r²SCAN+SOC single point with band energies (7 atoms, 160 k-points, with a search for the band edges over many further k-points): 20 s on 16 vCPUs (AMD EPYC).", "HSE06+SOC single point with band energies (7 atoms, 135 k-points, bands at 4 k-points): 3.0 min on 32 vCPUs (AMD EPYC).", "r²SCAN single point (7 atoms, 48 k-points): 7 s on 4 vCPUs (AMD EPYC).", "r²SCAN single point (7 atoms, 512 k-points): 11 s on 16 vCPUs (AMD EPYC).", "r²SCAN single point with band energies (7 atoms, 240 k-points, bands at 348 k-points): 14 s on 16 vCPUs (AMD EPYC).", "Together these used 2.1 vCPU-hours."]}}